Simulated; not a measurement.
{"material": "amorphous Hf₀.₆Sm₀.₄O₁.₈ on GaN", "family": "amorphous insulators on GaN and silicon carbide", "design": {"channel": "GaN", "host": "Hf", "guest": "Sm", "share": 0.4, "nitrogen": 0}, "what": "one cell of amorphous Hf₀.₆Sm₀.₄O₁.₈", "formula": "Hf21Sm14O63", "method": "Quenched from the melt with the learned potential PET-MAD, which also gave the vibrations, and relaxed with its cell in r²SCAN (our DFT code). The gap with vibrations is from one snapshot, so its difference from the gap at rest is noisy. A gap is at Γ. It passes over one filled level for every 20 anions, and up to as many empty ones that are spread over fewer than ten atoms. The optical permittivity is from r²SCAN in VASP.", "check_against_measurements": {"summary": "Barriers for holes were compared with 18 photoemission values from three groups, mostly of simple oxides on GaN. A change of insulator within one group's values was 0.63 eV off, against 1.03 eV for predicting no change, but among the metal oxides alone it was hardly better than predicting no change. Barriers for electrons failed the same check (1.6 eV off, no better than no change), and oxynitrides, the interface's own dipole and the other properties are unchecked.", "properties": {"barrier for holes": {"bar": "missed, with an error in a change of 0.63 eV, where 0.5 was allowed and predicting no change gives 1.03", "least_change_taken_as_resolved": "0.65 eV"}}, "failed": {"barrier for electrons": "an error in a change of 1.63 eV, against a bar of 0.50 and 1.60 for predicting no change"}}, "caveats": ["The learned potential treated Sm as Y. DFT has Sm with its 4f shell in the core, so the edges leave out any 4f levels.", "The hybrid's gaps of these glasses can miss those of real films by about 2 eV either way. Silica's is 9.9 eV against a measured 8.9 (Afanas'ev and Stesmans, 2000), and MgO's barriers on GaN are 2.3 eV for holes and 0.1 for electrons, against a measured 1.2 and 2.8 (Supardan and colleagues, 2019)."], "caution": "Some of these results are doubtful; see the notes after them.", "quench_ps": 14.1, "partly_crystallised": false, "density_g_cm3": 8.541, "optical_permittivity_zz": 4.197, "gap_ev": {"r2scan": 4.453, "hse06": 5.471, "dielectric_dependent_pbe0": 6.108, "dielectric_dependent_pbe0_with_vibrations": 5.853}, "cations": {"Hf": {"anions_around": 6.333, "median_bond_angstrom": 2.106}, "Sm": {"anions_around": 7.143, "median_bond_angstrom": 2.378}}, "largest_force_left_ev_angstrom": 0.016, "structure_from_learned_potential": {"lattice_angstrom": [[10.941, 0.0, 0.0], [0.0, 10.941, 0.0], [0.0, 0.0, 10.941]], "sites_fractional": [["Hf", 0.3563, 0.376, 0.5885], ["O", 0.4359, 0.0461, 0.1936], ["O", 0.8311, 0.6292, 0.1171], ["O", 0.4878, 0.3432, 0.7405], ["Hf", 0.8145, 0.1539, 0.1437], ["Sm", 0.6483, 0.6428, 0.6911], ["Sm", 0.9748, 0.5137, 0.5978], ["Hf", 0.5144, 0.7994, 0.8877], ["O", 0.126, 0.4303, 0.218], ["O", 0.0325, 0.1738, 0.5243], ["O", 0.7019, 0.2488, 0.0372], ["Hf", 0.7779, 0.7212, 0.419], ["O", 0.8271, 0.8819, 0.499], ["O", 0.5707, 0.9914, 0.4026], ["O", 0.5204, 0.3054, 0.5024], ["Sm", 0.1111, 0.308, 0.3978], ["Hf", 0.419, 0.1726, 0.8125], ["O", 0.6685, 0.0407, 0.1545], ["Hf", 0.0395, 0.6214, 0.938], ["Sm", 0.6214, 0.5901, 0.1517], ["O", 0.9606, 0.4493, 0.9943], ["O", 0.8009, 0.3405, 0.5419], ["O", 0.5375, 0.1164, 0.6832], ["O", 0.0816, 0.5406, 0.7809], ["Sm", 0.7981, 0.8, 0.0165], ["Hf", 0.7553, 0.0193, 0.4005], ["O", 0.8875, 0.0125, 0.7269], ["O", 0.1794, 0.3262, 0.9551], ["Sm", 0.6919, 0.0278, 0.7885], ["Hf", 0.9649, 0.5649, 0.2304], ["Hf", 0.1535, 0.772, 0.4297], ["O", 0.8225, 0.9943, 0.9604], ["O", 0.1043, 0.9518, 0.0232], ["O", 0.1719, 0.8722, 0.2663], ["Hf", 0.6385, 0.2892, 0.6403], ["Hf", 0.0819, 0.0133, 0.197], ["O", 0.5989, 0.7863, 0.0706], ["Hf", 0.4317, 0.6511, 0.4151], ["O", 0.5, 0.5257, 0.3012], ["O", 0.3247, 0.7828, 0.5097], ["Hf", 0.989, 0.0325, 0.8886], ["O", 0.8309, 0.6606, 0.5959], ["O", 0.4431, 0.768, 0.2667], ["O", 0.692, 0.7323, 0.8682], ["O", 0.0871, 0.9135, 0.5195], ["Sm", 0.3444, 0.4261, 0.2297], ["Sm", 0.7777, 0.3889, 0.8985], ["O", 0.6164, 0.483, 0.9845], ["O", 0.3566, 0.8363, 0.7597], ["O", 0.275, 0.2406, 0.6944], ["O", 0.4785, 0.2822, 0.2122], ["O", 0.9667, 0.696, 0.3577], ["Sm", 0.2664, 0.6484, 0.7103], ["O", 0.3767, 0.8475, 0.0153], ["Sm", 0.1752, 0.0603, 0.6319], ["Hf", 0.4445, 0.4651, 0.9102], ["O", 0.2802, 0.0612, 0.8371], ["O", 0.9099, 0.0236, 0.2588], ["O", 0.6928, 0.4557, 0.7268], ["O", 0.7482, 0.1153, 0.559], ["O", 0.962, 0.4471, 0.3993], ["O", 0.3006, 0.4625, 0.7826], ["O", 0.3365, 0.0583, 0.5153], ["O", 0.9499, 0.3621, 0.7294], ["O", 0.3072, 0.3223, 0.4076], ["Hf", 0.5502, 0.9032, 0.2149], ["O", 0.0973, 0.6813, 0.5858], ["Hf", 0.062, 0.318, 0.0875], ["Hf", 0.2433, 0.8937, 0.8949], ["O", 0.7531, 0.5449, 0.3224], ["Hf", 0.5341, 0.1663, 0.0817], ["O", 0.4727, 0.6338, 0.8225], ["Hf", 0.7951, 0.3693, 0.3635], ["O", 0.5983, 0.7116, 0.4943], ["O", 0.9373, 0.7512, 0.8753], ["O", 0.4373, 0.2802, 0.9642], ["Sm", 0.4641, 0.92, 0.576], ["O", 0.1602, 0.4114, 0.5802], ["O", 0.4006, 0.5527, 0.5729], ["Sm", 0.9565, 0.8284, 0.6538], ["O", 0.1396, 0.1817, 0.2269], ["O", 0.5307, 0.0542, 0.9219], ["O", 0.3799, 0.545, 0.0658], ["O", 0.2591, 0.6243, 0.3312], ["O", 0.7402, 0.1962, 0.32], ["O", 0.8938, 0.3283, 0.2048], ["O", 0.2019, 0.7069, 0.9139], ["Hf", 0.9023, 0.1955, 0.6503], ["O", 0.7162, 0.8356, 0.2888], ["O", 0.9755, 0.1568, 0.0415], ["Hf", 0.1379, 0.353, 0.7782], ["O", 0.0504, 0.17, 0.7808], ["O", 0.7536, 0.2225, 0.7817], ["Sm", 0.4402, 0.161, 0.3739], ["O", 0.0809, 0.6538, 0.1203], ["O", 0.0972, 0.9183, 0.7766], ["Sm", 0.2751, 0.7196, 0.1412], ["O", 0.5886, 0.8661, 0.7238]]}, "structure_after_r2scan": {"lattice_angstrom": [[11.167, -0.018, -0.046], [-0.018, 11.139, -0.229], [-0.046, -0.229, 10.729]], "sites_fractional": [["Hf", 0.3654, 0.3834, 0.596], ["O", 0.4414, 0.0529, 0.1893], ["O", 0.8331, 0.6298, 0.111], ["O", 0.496, 0.3484, 0.7442], ["Hf", 0.8144, 0.1418, 0.1272], ["Sm", 0.6392, 0.6493, 0.686], ["Sm", 0.9566, 0.5084, 0.6101], ["Hf", 0.5056, 0.8154, 0.886], ["O", 0.1233, 0.428, 0.2258], ["O", 0.0312, 0.1669, 0.5183], ["O", 0.6977, 0.2412, 0.0401], ["Hf", 0.775, 0.7179, 0.4113], ["O", 0.8192, 0.878, 0.493], ["O", 0.5794, 0.9904, 0.3882], ["O", 0.5336, 0.3255, 0.5052], ["Sm", 0.1157, 0.311, 0.405], ["Hf", 0.4227, 0.1719, 0.8037], ["O", 0.6698, 0.0233, 0.1418], ["Hf", 0.0337, 0.6298, 0.9518], ["Sm", 0.6219, 0.5901, 0.153], ["O", 0.9709, 0.4585, 0.0203], ["O", 0.8088, 0.331, 0.5421], ["O", 0.542, 0.1262, 0.6701], ["O", 0.0824, 0.5369, 0.7982], ["Sm", 0.7909, 0.8197, 0.0385], ["Hf", 0.7583, 0.0145, 0.3897], ["O", 0.8927, 0.0176, 0.7268], ["O", 0.1838, 0.3279, 0.9611], ["Sm", 0.6888, 0.0135, 0.7717], ["Hf", 0.9591, 0.5527, 0.2239], ["Hf", 0.1408, 0.7548, 0.4297], ["O", 0.8349, 0.0072, 0.9705], ["O", 0.1013, 0.9771, 0.0348], ["O", 0.1712, 0.8637, 0.2735], ["Hf", 0.6475, 0.2963, 0.6445], ["Hf", 0.0853, 0.0061, 0.2167], ["O", 0.586, 0.7747, 0.0652], ["Hf", 0.4251, 0.6442, 0.4179], ["O", 0.4925, 0.5267, 0.299], ["O", 0.3061, 0.7674, 0.5214], ["Hf", 0.9921, 0.0453, 0.888], ["O", 0.8222, 0.6624, 0.5923], ["O", 0.4392, 0.7865, 0.297], ["O", 0.6916, 0.8046, 0.857], ["O", 0.0796, 0.9011, 0.5157], ["Sm", 0.341, 0.4183, 0.2161], ["Sm", 0.794, 0.3803, 0.9106], ["O", 0.6242, 0.4755, 0.9814], ["O", 0.3452, 0.8277, 0.7793], ["O", 0.2845, 0.2432, 0.6921], ["O", 0.4881, 0.2837, 0.2105], ["O", 0.9603, 0.6885, 0.3589], ["Sm", 0.2558, 0.649, 0.7155], ["O", 0.378, 0.8645, 0.0304], ["Sm", 0.1772, 0.0531, 0.6276], ["Hf", 0.4565, 0.4671, 0.9057], ["O", 0.2891, 0.0579, 0.8298], ["O", 0.9096, 0.0139, 0.2466], ["O", 0.7075, 0.4595, 0.7285], ["O", 0.7565, 0.1076, 0.5519], ["O", 0.9582, 0.4444, 0.4023], ["O", 0.3066, 0.4637, 0.7867], ["O", 0.3339, 0.0572, 0.4977], ["O", 0.9553, 0.3548, 0.7422], ["O", 0.3164, 0.327, 0.4129], ["Hf", 0.5387, 0.9026, 0.2046], ["O", 0.0856, 0.6741, 0.5898], ["Hf", 0.0642, 0.3141, 0.0898], ["Hf", 0.2413, 0.9047, 0.9073], ["O", 0.7555, 0.5323, 0.3178], ["Hf", 0.5354, 0.1642, 0.0764], ["O", 0.4868, 0.6389, 0.8376], ["Hf", 0.7982, 0.3604, 0.3591], ["O", 0.5977, 0.7044, 0.4831], ["O", 0.9292, 0.749, 0.8837], ["O", 0.4404, 0.2781, 0.9623], ["Sm", 0.4571, 0.9083, 0.5357], ["O", 0.1651, 0.416, 0.5916], ["O", 0.4108, 0.5571, 0.5827], ["Sm", 0.9495, 0.8242, 0.6594], ["O", 0.1313, 0.178, 0.2216], ["O", 0.5286, 0.049, 0.911], ["O", 0.3886, 0.5456, 0.0626], ["O", 0.2607, 0.6171, 0.3295], ["O", 0.7406, 0.1873, 0.3126], ["O", 0.896, 0.3169, 0.2054], ["O", 0.1899, 0.7228, 0.9331], ["Hf", 0.9057, 0.1911, 0.6489], ["O", 0.7107, 0.8185, 0.272], ["O", 0.9512, 0.1939, 0.0043], ["Hf", 0.1443, 0.3531, 0.7799], ["O", 0.0619, 0.1699, 0.7733], ["O", 0.7565, 0.2189, 0.7775], ["Sm", 0.4592, 0.1711, 0.3793], ["O", 0.0802, 0.652, 0.1363], ["O", 0.0974, 0.9198, 0.7867], ["Sm", 0.2766, 0.7175, 0.1423], ["O", 0.5567, 0.8618, 0.7019]]}, "notes_on_the_results": {"known_limit": "Against 12 measured cases on GaN and SiC, ten of this method's conduction edges were within about 0.8 eV, as often high as low. MgO's was about 3 eV too low, and that of an oxide of Al and Ti 1.5 eV too high. So a change in the barrier for electrons between insulators was no better than predicting none. Where our DFT code holds a lanthanide's 4f shell in the core, it uses pslibrary's PAW files with an added f projector. That projector was set by agreement with VASP, so a repeat in VASP isn't wholly independent. "}, "run_times": ["r²SCAN and HSE06 on the channel's crystal in our DFT code (4 atoms): 11 s on 16 vCPUs (Intel Xeon).", "melt, quench and vibrations of the glass with PET-MAD, 6 runs (98 atoms): 1,818 to 1,900 s each on 4 vCPUs (AMD EPYC).", "r²SCAN relaxation of the glass in our DFT code, 6 runs (98 atoms): 141 to 737 s each on 16 vCPUs (AMD EPYC, Intel Xeon).", "levels of the glass in our DFT code, once with HSE06 and twice with dielectric-dependent PBE0, 6 runs (98 atoms): 332 to 904 s each on 16 vCPUs (AMD EPYC, Intel Xeon).", "melt and quench of the insulator on the channel with PET-MAD, 10 runs (275 atoms): 1,096 to 1,987 s each on 16 vCPUs (AMD EPYC).", "r²SCAN relaxation of the stack in our DFT code, 10 runs (365 atoms): 482 to 987 s each on 16 vCPUs (AMD EPYC, Intel Xeon)."]}